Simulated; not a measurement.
{"formula": "Sc2MnGa3", "space_group": "P6_3/mmc", "property": "relaxed structure and formation energy", "method": {"name": "r²SCAN", "program": "dft", "known_error": "On magnetic metals in our tests, it missed measured formation enthalpies by 0.08 eV per atom and volumes by 2% on average. Its competing phases and elements may have used any of our builds. Put on one zero, their energies agreed within 0.13 meV per atom in nine of ten, but about one magnetic run in fifty ended in another state."}, "notes": ["A learned potential took the relaxation's first steps, and DFT finished it. No distortion of lower symmetry was looked for, except any that an order of spins or orbitals brings, so the crystal may be unstable against one.", "The hull is built from a list of measured and predicted phases of these elements, in the same method. Most of those were relaxed by a learned potential and then loosely by DFT, which in a few left the potential's cell as it was.", "In our tests the cohesive energies of 22 transition metals missed by 0.4 eV per atom on average, and a compound carries its elements' errors in proportion.", "The states at the Fermi level are averaged over about 0.1 eV.", "The formation energy is relative to hcp Sc (ferromagnetic in r²SCAN, unlike the real metal; the moments lower that metal by about 40 meV per Sc atom), antiferromagnetic δ-Mn (lower in r²SCAN than its usual form) and α-Ga.", "Our list of phases has no other structure of this formula, so none was compared.", "r²SCAN can give a metal moments that are too large, or that the real one lacks, and can choose the wrong order."], "structure": {"cell": {"a": 5.354, "c": 8.273}, "sites": [["Sc", "4f", "1/3", "2/3", 0.0579], ["Mn", "2a", 0, 0, 0], ["Ga", "6h", 0.8295, 0.659, 0.25]], "relaxed_in": "r²SCAN", "before_relaxation": {"source": "a calculated one from the Alexandria database", "space_group": "P6_3/mmc", "cell": {"a": 5.24, "c": 8.33}, "sites": [["Sc", "4f", "1/3", "2/3", 0.0492], ["Mn", "2a", 0, 0, 0], ["Ga", "6h", 0.8352, 0.6704, 0.25]]}}, "values": {"formation_energy_eV_per_atom": -0.57, "energy_above_hull_meV_per_atom": 0, "cohesive_energy_eV_per_atom": 3.87, "band_gap_eV": 0.0, "states_at_fermi_level_per_eV_per_atom": 0.34, "unenhanced_sommerfeld_coefficient_mJ_per_K2_per_mol_of_atoms": 0.8, "density_g_per_cm3": 5.72, "volume_Å3_per_atom": 17.11, "magnetic_order": "ferromagnetic", "kind_of_order_is_decided_in_this_method": true, "net_moment_μB_per_formula_unit": 2.08, "dimensions_of_bonding": 3, "is_polar": false, "nearest_neighbours_Å": {"Mn–Ga": 2.6, "Sc–Ga": 2.96}, "neighbours": {"Sc": "9 Ga (3 at 2.96 and 6 at 3.11 Å), 3 Mn at 3.13 Å and 4 Sc (1 at 3.18 and 3 at 3.24 Å)", "Mn": "6 Ga at 2.60 Å and 6 Sc at 3.13 Å [icosahedron]", "Ga": "2 Mn at 2.60 Å, 4 Ga (2 at 2.62 and 2 at 2.74 Å) and 6 Sc (2 at 2.96 and 4 at 3.11 Å) [icosahedron]"}, "lowest_mixture_of_other_formulas": [{"formula": "Sc3Ga5", "space_group": "Pnma", "share_of_atoms": 0.593, "formation_energy_eV_per_atom": -0.655, "structure_is_from": "the Materials Project"}, {"formula": "ScMnGa", "space_group": "P-62m", "share_of_atoms": 0.333, "formation_energy_eV_per_atom": -0.494, "structure_is_from": "our own calculations"}, {"formula": "Mn3Ga", "space_group": "I4/mmm", "share_of_atoms": 0.074, "formation_energy_eV_per_atom": -0.172, "structure_is_from": "the Materials Project"}], "energy_above_that_mixture_meV_per_atom": -5}, "run_times": {"relaxation_and_ground_state": ["The learned potential PET-OMat, first guess at the structure, which DFT may not use (12 atoms): 10 s on 4 vCPUs (AMD EPYC).", "r²SCAN single point (12 atoms, 75 k-points, spin-polarised): 37 s on 4 vCPUs (Intel Xeon).", "r²SCAN relaxation, 3 runs (spin-polarised): from 16 s (12 atoms, 245 k-points, 5 steps) to 2.1 min (48 atoms, 48 k-points, 5 steps) on 16 vCPUs (Intel Xeon), summing to 3.1 min.", "r²SCAN single point, 3 runs (12 atoms, spin-polarised, light settings): from 26 s (320 k-points) to 43 s (384 k-points) on 4 vCPUs (Intel Xeon), summing to 1.7 min.", "r²SCAN single point, 11 runs (spin-polarised): from 9 s (12 atoms, 320 k-points, light settings) to 2.9 min (48 atoms, 216 k-points) on 16 vCPUs (Intel Xeon), summing to 9.9 min.", "r²SCAN single point with band energies (12 atoms, 864 k-points, bands at 95 k-points, spin-polarised): 37 s on 16 vCPUs (Intel Xeon).", "Together these used 3.8 vCPU-hours."]}}